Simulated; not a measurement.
{"formula": "Np(PO4)F", "space_group": "C2/m", "property": "effective masses", "method": {"name": "r²SCAN without spin–orbit coupling or phonons, as the bare bands' conductivity masses, averaged over each edge's carriers at 300 K", "program": "The DFT code and BoltzTraP2 26.3.1"}, "notes": ["A carrier's mass is the harmonic mean over directions.", "The distance to the next band is the least at one k-point, among the states within 0.1 eV of the edge.", "The masses are averaged over magnetic domains.", "The moments are held in their order, which a real crystal may have lost at 300 K. Another order, even of nearly the same energy, can halve or double a heavy mass.", "Values are capped at 50 mₑ. A heavier mass is only rough, and the interpolation's noise can make it far too light.", "In reality an actinide's 5f bands are much changed by spin–orbit coupling and by correlation, which are left out, so the figures for any edge that is made of them are only a rough guide.", "The remaining notes are on the crystal's structure and ground state.", "A partly filled 5f shell has several states in r²SCAN, and a calculation can end in one that is up to 0.1 eV per atom above the lowest, with another gap and another ranking of the magnetic orders.", "The ground state's moments on neptunium are the spins alone, without the orbital moments that spin–orbit coupling brings. The real moments on neptunium, and their order, may be quite different, or they may vanish.", "r²SCAN puts the filled 5f levels of neptunium too high and the empty ones too low, so the real gap may be much wider than r²SCAN's, as it was by 1.5 to 2 eV in our tests of three dioxides.", "r²SCAN can choose the wrong magnetic order, or give one to a crystal that really has none."], "caution": "Some of these results are doubtful; see the notes after them.", "structure": {"cell": {"a": 9.017, "b": 6.961, "c": 6.504, "beta": 105.64}, "sites": [["Np", "4i", 0.2182, 0, 0.1445], ["P", "4i", 0.3523, 0, 0.7278], ["O", "4i", 0.2584, 0, 0.4956], ["O", "4i", 0.4761, 0, 0.2513], ["O", "8j", 0.193, 0.3266, 0.1509], ["F", "4i", 0.0216, 0, 0.82]], "relaxed_in": "r²SCAN", "starting_structure": "a calculated one from the Alexandria database"}, "values": {"electron_mass_mₑ": 45, "electron_masses_by_direction_mₑ": {"at 5° from c": 20, "at 5° from the normal to the bc plane": "over 50", "along b": "over 50"}, "electron_density_of_states_mass_mₑ": 19, "effective_density_of_conduction_states_at_300_K_per_cm3": 2.1e+21, "distance_to_the_next_conduction_band_of_its_spin_eV": 0.0, "hole_mass_mₑ": 15, "hole_masses_by_direction_mₑ": {"along a": 8.3, "along b": 14, "normal to the ab plane": "over 50"}, "hole_density_of_states_mass_mₑ": 14, "effective_density_of_valence_states_at_300_K_per_cm3": 1.3e+21, "distance_to_the_next_valence_band_of_its_spin_eV": 0.06}, "ground_state": {"method": "r²SCAN", "program": "dft", "energy_above_hull_meV_per_atom": 0, "magnetic_order": "antiferromagnetic"}, "notes_on_the_results": {"notes": ["Electrons: 19.7 mₑ at 5° from c, 110 at 5° from the normal to the bc plane and 150 along b, with a harmonic mean of 44.8. Their density-of-states mass, with all bands and valleys, is 18.9 mₑ. At the edge's own wavevector, the next band of its spin lies 0.16 eV higher. Among the states within 0.1 eV of the edge, that vertical distance falls to zero.", "Holes: 8.34 mₑ along a, 13.9 along b and 520 normal to the ab plane, with a harmonic mean of 15.5. Their density-of-states mass, with all bands and valleys, is 13.8 mₑ. At the edge's own wavevector, the next band of its spin lies 0.13 eV lower. Among the states within 0.1 eV of the edge, that vertical distance falls to about 0.06 eV.", "The gap of these bands, 1.50 eV, is well under HSE06's, 3.70, so their edges may be other states than the real ones, or have other shapes.", "The magnetic cell is twice as large as the crystal's primitive cell. That folds the bands, so the next band can be the same one, brought from another wavevector.", "The interpolation failed our checks on a uniform k-mesh of 144 points, so these masses are from one of 420, with any finer points near the band edges."], "on_the_method": {"known_error": "We have no test on magnets or on bands as narrow as its electrons' and holes', whose masses depend strongly on the functional, and whose real carriers often hop as small polarons."}}, "run_times": {"this_property": ["r²SCAN single point with band energies, 11 runs (28 atoms, 120 k-points, spin-polarised): from 2.1 min (bands at 1 k-point) to 9.1 min (bands at 320 k-points) on 16 vCPUs, summing to 71 min.", "BoltzTraP2, band interpolation and Boltzmann transport, 2 runs (28 atoms, 24 bands): 7 s (254 irreducible k-points) and 9 s (663 irreducible k-points) on 4 vCPUs (Intel Xeon).", "Together these used 19 vCPU-hours."]}}